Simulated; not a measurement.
{"formula": "SrRuO3", "space_group": "Pm-3m", "property": "optical response and colour of a metal", "method": {"name": "r²SCAN", "program": "dft", "known_error": "In our tests on 21 metals, its reflectance near 633 nm missed the measured one by 4 percentage points in the median, but by 19 to 28 in copper, TiN and AuAl₂, and in an earlier test by 38 in VN."}, "notes": ["The spectrum is that of independent particles, without local fields or spin–orbit coupling. The free electrons' damping isn't calculated, but taken as 0.1 eV. The transitions between bands are smeared by 0.1 eV, and their lifetimes, which would smooth peaks and dips, are left out.", "A reflectance is a flat surface's at normal incidence, and the colour is that of its mirror reflection in daylight. They and ε are means over polarisations. The film is free-standing and has that mean ε, and the sunlight is AM1.5G. The sphere is far smaller than the wavelength, and a value for a range is a mean over photon energy. The dip is the lowest clear local minimum from 390 to 750 nm, and its place is only rough.", "These are the figures of the magnetic order that is given, and can change much with that order. The plasma energy and colour can be far off if the moments are false.", "The lowest plasmon is taken as the first energy at which ε₁ rises through zero with an ε₂ under 2, or under 5 if that zero is sharp. The strongest peak of energy loss can lie far higher.", "The remaining notes are on the crystal's structure and ground state.", "A real form can lie above another if it is made at high pressure or temperature. DFT can also misrank two forms, as r²SCAN puts rutile above anatase, and hcp Co above bcc.", "Without a U, r²SCAN can turn an insulating oxide or halide with moments into a metal.", "r²SCAN can give a metal moments that are too large, or that the real one lacks, and can choose the wrong order."], "caution": "The crystal's structure or ground state is in some doubt; see the notes after the results.", "structure": {"cell": {"a": 3.938}, "sites": [["Sr", "1a", 0, 0, 0], ["Ru", "1b", 0.5, 0.5, 0.5], ["O", "3c", 0, 0.5, 0.5]], "relaxed_in": "r²SCAN", "starting_structure": "a calculated one from the Materials Project"}, "values": {"unscreened_plasma_energy_of_free_electrons_eV": 4.11, "lowest_plasmon_eV": 1.65, "interband_onset_eV": null, "width_of_clear_window_above_plasmon_eV": 0.66, "reflectance_percent": {"450 nm": 21, "550 nm": 12, "633 nm": 5, "650 nm": 4}, "permittivity_at_633_nm": {"ε1": 2.3, "ε2": 0.76}, "dip_in_reflectance": {"wavelength_nm": 690, "reflectance_percent": 2}, "interband_ε2": {"0.5 eV": 2.9, "0.75 eV": 0.89, "1 eV": 0.46, "1.25 eV": 0.34, "1.5 eV": 0.33, "2 eV": 0.57, "3 eV": 5.3, "5 eV": 2.9}, "colour_CIELAB": {"L*": 40, "a*": -3, "b*": -21, "C*": 22}, "sunlight_absorbed_by_an_opaque_piece_percent": 56, "daylight_through_a_10_nm_film_percent": 87, "absorption_of_a_small_sphere_in_water_um2_per_um3": {"400 to 700 nm": 5.8, "700 to 1350 nm": 32}, "mean_interband_ε2_from_800_to_2500_nm": 0.74}, "measured": ["Measured on SrRuO3 (Pnma): plasma energy 3.41 eV (film, Drude-Lorentz fit to ellipsometry)."], "ground_state": {"method": "r²SCAN", "program": "dft", "energy_above_hull_meV_per_atom": 26, "magnetic_order": "ferromagnetic"}, "notes_on_the_results": {"notes": ["With the transitions between bands, the lowest plasmon lies at 1.65 eV, where the mean ε₁ rises through zero and ε₂, with the free electrons' part, is 0.71.", "Up to 8 eV, the mean ε₂ of the transitions between bands has local peaks of 6.9 at 3.2 eV and 5.3 at 5.7 eV. It is already over 1 at 0.3 eV, the lowest energy that is looked at, so no onset is given. But it falls under 1 higher up. Counting only energies below 5 eV, it stays there longest from 0.72 eV, and that stretch ends at 2.31 eV. It stays under 1 from the plasmon up to 2.31 eV, which is a clear window of 0.66 eV.", "Between 0.5 and 5 eV, a small sphere of it in water absorbs with its most prominent peak at 1.36 eV, where its cross-section for each volume is 146 μm² per μm³ and ε is −3.4 + 0.99i. The sphere's plasmon needs ε₁ near −3.5 and a small ε₂.", "The remaining notes are on the crystal's structure and ground state.", "The crystal lies 26 meV per atom above another structure of this formula, one from the Materials Project in space group Pnma.", "The ground state leaves out spin–orbit coupling, which is strong on Ru, and can change or remove the moments, and with them the order and any gap."]}, "run_times": {"this_property": ["r²SCAN single point with independent-particle optics (5 atoms, 2,048 k-points, 31 empty bands, spin-polarised): 6.8 min on 4 vCPUs (AMD EPYC)."]}}